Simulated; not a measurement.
{"material": "Ni(111) on TiSi₂(111) (C49 structure)", "family": "metal films on ceramics with which they would react", "design": {"metal": "Ni(111)", "substrate": "C49-TiSi2(111)"}, "interface": "Ni(111) on TiSi₂(111) (C49 structure)", "metal_structure": "fcc", "model": "A clean film on a clean face, at 0 K. It is strained to a common cell with at least six of its atoms to a layer, and never to a smaller one or a multiple of that, even where the two lattices match, so it usually meets the face at many different sites. The work of adhesion is the work to part them, or twice the metal's surface energy if that is less. The contact angle follows from it by the Young–Dupré equation.", "method": "r²SCAN+rVV10 with PAW at 450 eV, in the DFT code. The learned potential PET-MAD searched for the face's reconstruction and the film's placing, and DFT relaxed the lowest that it found, with the ceramic's lower half held and the film's outer layers rigid. There is no dipole correction. Each material's crystal and surface energy, and an insulator's band edges, were calculated once beforehand, and aren't among this design's timed runs.", "check_against_measurements": {"summary": "This method failed its check. On 45 pairs that would react, changes in the work of adhesion were 1.3 J/m² from those of liquid drops, mostly read at second hand, where 0.45 was allowed and predicting none gives 0.94. Under half of the large changes had the right sign. The drops' works were divided by 0.78, for temperature. A real drop lies on the products of its reaction, while this film lies on the unreacted crystal. The angle was not scored, and the height and any barrier are unchecked.", "properties": {}}, "warnings": ["The pair was screened for reactions by a potential with no spin, which can miss this metal's."], "caution": "Some of these results are doubtful; see the notes after them.", "work_of_adhesion_J_per_m2": 3.91, "work_to_part_J_per_m2": 3.91, "work_to_part_before_sides_relax_J_per_m2": 5.14, "work_to_part_by_PET_MAD_J_per_m2": 3.95, "given_back_as_sides_relax_J_per_m2": {"film": 1.01, "ceramic": 0.22}, "contact_angle_degrees": 54, "metal_surface_energy_J_per_m2": 2.47, "ceramic_surface_energy_mean_of_both_faces_J_per_m2": 1.95, "first_layer_above_highest_ceramic_atom_angstrom": 0.99, "first_layer_to_nearest_ceramic_atom": {"Ni–Si": {"least_angstrom": 2.13, "mean_angstrom": 2.29, "film_atoms": 19, "film_atoms_near_the_least": 17, "near_means_within_angstrom": 0.35}, "Ni–Ti": {"least_angstrom": 2.52, "mean_angstrom": 3.03, "film_atoms": 19, "film_atoms_near_the_least": 7, "near_means_within_angstrom": 0.35}}, "in_the_top_angstrom_of_a_cell_of_the_bare_face": "3 Si and 1 Ti", "area_angstrom2": 102.9, "film_principal_strains": [0.0506, -0.0089], "angle_as_laid_between_film_shortest_in_plane_bond_and_face_shortest_repeat_degrees": 26.4, "k_mesh": [3, 3, 1], "crystals": ["TiSi₂ is indexed in Cmcm, with a = 3.521 Å, b = 13.469 Å, c = 3.562 Å, as DFT relaxed it. It started from the Materials Project's entry mp-1077503, which PET-MAD relaxed first."], "structure_relaxed_by_PET_MAD": {"cell_angstrom": [[-7.852, -4.929, 0.0], [5.179, -9.859, 0.0], [0.0, 0.0, 27.572]], "elements": ["Si", "Si", "Si", "Ti", "Ti", "Ti", "Ti", "Ti", "Ti", "Si", "Si", "Si", "Si", "Si", "Si", "Si", "Si", "Si", "Si", "Si", "Si", "Ti", "Ti", "Ti", "Ti", "Ti", "Ti", "Si", "Si", "Si", "Si", "Si", "Si", "Si", "Si", "Si", "Si", "Si", "Si", "Ti", "Ti", "Ti", "Ti", "Ti", "Ti", "Si", "Si", "Si", "Si", "Si", "Si", "Si", "Si", "Si", "Si", "Si", "Si", "Ti", "Ti", "Ti", "Ti", "Ti", "Ti", "Si", "Si", "Si", "Si", "Si", "Si", "Si", "Si", "Si", "Ni", "Ni", "Ni", "Ni", "Ni", "Ni", "Ni", "Ni", "Ni", "Ni", "Ni", "Ni", "Ni", "Ni", "Ni", "Ni", "Ni", "Ni", "Ni", "Ni", "Ni", "Ni", "Ni", "Ni", "Ni", "Ni", "Ni", "Ni", "Ni", "Ni", "Ni", "Ni", "Ni", "Ni", "Ni", "Ni", "Ni", "Ni", "Ni", "Ni", "Ni", "Ni", "Ni", "Ni", "Ni", "Ni", "Ni", "Ni", "Ni", "Ni", "Ni", "Ni", "Ni", "Ni", "Ni", "Ni", "Ni", "Ni", "Ni", "Ni", "Ni", "Ni", "Ni", "Ni", "Ni", "Ni", "Ni", "Ni", "Ni", "Ni", "Ni", "Ni", "Ni", "Ni", "Ni", "Ni"], "positions_angstrom": [[-0.228, -1.939, 5.5], [-2.01, -11.797, 5.5], [-1.119, -6.868, 5.5], [-2.115, -9.245, 5.846], [-1.224, -4.316, 5.846], [4.846, -9.245, 5.846], [-5.698, -6.085, 6.572], [0.372, -11.014, 6.572], [1.263, -6.085, 6.572], [1.278, -3.538, 6.356], [-0.504, -13.396, 6.356], [0.387, -8.467, 6.356], [-3.274, -5.237, 7.154], [2.796, -10.166, 7.154], [-4.165, -10.166, 7.154], [-3.721, -7.691, 7.19], [-2.83, -2.762, 7.19], [3.24, -7.691, 7.19], [-0.238, -4.496, 8.098], [-2.019, -14.354, 8.098], [-1.128, -9.425, 8.098], [-1.303, -6.878, 8.179], [-0.412, -1.949, 8.179], [-2.194, -11.807, 8.179], [-5.633, -8.614, 8.912], [-4.742, -3.685, 8.912], [1.328, -8.614, 8.912], [-5.685, -6.065, 9.05], [0.385, -10.994, 9.05], [1.276, -6.065, 9.05], [-3.253, -7.779, 9.744], [-2.362, -2.85, 9.744], [3.708, -7.779, 9.744], [-2.817, -5.313, 9.746], [3.253, -10.242, 9.746], [-3.708, -10.242, 9.746], [0.554, -2.119, 10.512], [-1.214, -11.972, 10.54], [-0.327, -7.045, 10.513], [-0.457, -4.485, 10.667], [-2.223, -14.334, 10.651], [-1.346, -9.406, 10.647], [-4.731, -6.246, 11.423], [1.357, -11.167, 11.404], [2.242, -6.233, 11.441], [-5.775, -8.61, 11.466], [-4.86, -3.673, 11.489], [1.228, -8.591, 11.449], [-2.384, -5.412, 12.235], [3.721, -10.339, 12.171], [-3.236, -10.35, 12.348], [-2.834, -7.872, 12.207], [-1.942, -2.944, 12.192], [-3.68, -12.779, 12.205], [0.581, -4.652, 13.055], [-6.377, -4.659, 13.043], [-0.291, -9.612, 12.943], [0.494, -2.113, 13.028], [-1.277, -11.976, 13.097], [-0.416, -7.001, 13.035], [-4.79, -8.777, 13.779], [-3.877, -3.874, 13.839], [2.261, -8.785, 13.767], [-5.023, -6.273, 14.2], [1.036, -11.118, 14.22], [1.931, -6.232, 14.299], [-2.217, -8.234, 14.503], [-1.403, -3.097, 14.503], [-3.146, -13.099, 14.533], [-2.004, -5.548, 14.64], [4.142, -10.562, 14.502], [-3.409, -10.522, 15.207], [-7.008, -11.839, 16.147], [-5.394, -9.836, 16.102], [-11.499, -13.122, 16.145], [-9.384, -11.886, 16.202], [-6.107, -14.127, 16.243], [-4.622, -12.201, 15.995], [-1.767, -9.706, 16.281], [-7.952, -13.743, 14.939], [-5.377, -16.416, 15.886], [-3.706, -14.398, 16.335], [-1.976, -12.226, 16.104], [-7.771, -15.897, 16.181], [-4.948, -18.807, 16.252], [-2.969, -16.861, 16.14], [-1.455, -14.756, 15.253], [-7.403, -18.172, 16.11], [-7.732, -9.554, 15.258], [-0.709, -17.304, 15.946], [-6.612, -20.507, 16.025], [-8.25, -12.098, 18.195], [-6.529, -10.306, 18.097], [-4.813, -8.439, 18.128], [-10.824, -11.528, 18.1], [-7.632, -14.395, 18.082], [-5.782, -12.616, 18.113], [-3.963, -10.718, 17.959], [-10.145, -13.766, 18.23], [-6.861, -16.77, 18.121], [-5.118, -14.99, 18.165], [-3.316, -13.028, 18.152], [-9.349, -16.163, 18.172], [-6.332, -19.099, 18.126], [-4.431, -17.303, 18.096], [-2.629, -15.457, 18.126], [-0.939, -13.621, 18.029], [-3.751, -19.668, 18.072], [-1.988, -17.838, 18.055], [-0.236, -15.95, 18.009], [-9.657, -12.505, 20.071], [-7.864, -10.689, 20.071], [-6.07, -8.873, 20.071], [-4.276, -7.057, 20.071], [-8.98, -14.84, 20.071], [-7.186, -13.024, 20.071], [-5.393, -11.208, 20.071], [-3.599, -9.392, 20.071], [-8.303, -17.175, 20.071], [-6.509, -15.359, 20.071], [-4.716, -13.543, 20.071], [-2.922, -11.727, 20.071], [-7.626, -19.51, 20.071], [-5.832, -17.694, 20.071], [-4.038, -15.878, 20.071], [-2.245, -14.062, 20.071], [-5.155, -20.029, 20.071], [-3.361, -18.213, 20.071], [-1.568, -16.397, 20.071], [-6.814, -11.64, 22.072], [-5.021, -9.824, 22.072], [-11.079, -12.938, 22.072], [-9.285, -11.122, 22.072], [-6.137, -13.975, 22.072], [-4.344, -12.159, 22.072], [-2.55, -10.343, 22.072], [-8.608, -13.456, 22.072], [-5.46, -16.31, 22.072], [-3.666, -14.494, 22.072], [-1.873, -12.678, 22.072], [-7.931, -15.791, 22.072], [-4.783, -18.645, 22.072], [-2.989, -16.829, 22.072], [-1.196, -15.013, 22.072], [-7.254, -18.126, 22.072], [-7.492, -9.305, 22.072], [-0.518, -17.348, 22.072], [-6.576, -20.461, 22.072]]}, "structure_relaxed_by_DFT": {"cell_angstrom": [[-7.852, -4.929, 0.0], [5.179, -9.859, 0.0], [0.0, 0.0, 27.572]], "elements": ["Si", "Si", "Si", "Ti", "Ti", "Ti", "Ti", "Ti", "Ti", "Si", "Si", "Si", "Si", "Si", "Si", "Si", "Si", "Si", "Si", "Si", "Si", "Ti", "Ti", "Ti", "Ti", "Ti", "Ti", "Si", "Si", "Si", "Si", "Si", "Si", "Si", "Si", "Si", "Si", "Si", "Si", "Ti", "Ti", "Ti", "Ti", "Ti", "Ti", "Si", "Si", "Si", "Si", "Si", "Si", "Si", "Si", "Si", "Si", "Si", "Si", "Ti", "Ti", "Ti", "Ti", "Ti", "Ti", "Si", "Si", "Si", "Si", "Si", "Si", "Si", "Si", "Si", "Ni", "Ni", "Ni", "Ni", "Ni", "Ni", "Ni", "Ni", "Ni", "Ni", "Ni", "Ni", "Ni", "Ni", "Ni", "Ni", "Ni", "Ni", "Ni", "Ni", "Ni", "Ni", "Ni", "Ni", "Ni", "Ni", "Ni", "Ni", "Ni", "Ni", "Ni", "Ni", "Ni", "Ni", "Ni", "Ni", "Ni", "Ni", "Ni", "Ni", "Ni", "Ni", "Ni", "Ni", "Ni", "Ni", "Ni", "Ni", "Ni", "Ni", "Ni", "Ni", "Ni", "Ni", "Ni", "Ni", "Ni", "Ni", "Ni", "Ni", "Ni", "Ni", "Ni", "Ni", "Ni", "Ni", "Ni", "Ni", "Ni", "Ni", "Ni", "Ni", "Ni", "Ni", "Ni", "Ni"], "positions_angstrom": [[-0.228, -1.939, 5.5], [-2.01, -11.797, 5.5], [-1.119, -6.868, 5.5], [-2.115, -9.245, 5.846], [-1.224, -4.316, 5.846], [4.846, -9.245, 5.846], [-5.698, -6.085, 6.572], [0.372, -11.014, 6.572], [1.263, -6.085, 6.572], [1.278, -3.538, 6.356], [-0.504, -13.396, 6.356], [0.387, -8.467, 6.356], [-3.274, -5.237, 7.154], [2.796, -10.166, 7.154], [-4.165, -10.166, 7.154], [-3.721, -7.691, 7.19], [-2.83, -2.762, 7.19], [3.24, -7.691, 7.19], [-0.238, -4.496, 8.098], [-2.019, -14.354, 8.098], [-1.128, -9.425, 8.098], [-1.303, -6.878, 8.179], [-0.412, -1.949, 8.179], [-2.194, -11.807, 8.179], [-5.633, -8.614, 8.912], [-4.742, -3.685, 8.912], [1.328, -8.614, 8.912], [-5.685, -6.065, 9.05], [0.385, -10.994, 9.05], [1.276, -6.065, 9.05], [-3.253, -7.779, 9.744], [-2.362, -2.85, 9.744], [3.708, -7.779, 9.744], [-2.817, -5.313, 9.746], [3.253, -10.242, 9.746], [-3.708, -10.242, 9.746], [0.566, -2.115, 10.527], [-1.201, -11.972, 10.565], [-0.316, -7.048, 10.527], [-0.442, -4.493, 10.654], [-2.209, -14.342, 10.653], [-1.329, -9.415, 10.661], [-4.738, -6.24, 11.439], [1.347, -11.175, 11.424], [2.23, -6.232, 11.472], [-5.785, -8.606, 11.476], [-4.857, -3.679, 11.496], [1.221, -8.593, 11.474], [-2.357, -5.426, 12.213], [3.732, -10.352, 12.168], [-3.23, -10.361, 12.334], [-2.828, -7.882, 12.21], [-1.928, -2.956, 12.19], [-3.68, -12.791, 12.218], [0.577, -4.667, 13.074], [-6.347, -4.677, 13.05], [-0.253, -9.627, 12.993], [0.5, -2.13, 13.068], [-1.272, -11.989, 13.17], [-0.415, -7.024, 13.063], [-4.78, -8.785, 13.778], [-3.843, -3.904, 13.82], [2.282, -8.8, 13.797], [-5.01, -6.291, 14.179], [1.133, -11.172, 14.162], [1.971, -6.223, 14.264], [-2.227, -8.202, 14.513], [-1.41, -3.11, 14.514], [-3.135, -13.133, 14.538], [-1.996, -5.538, 14.612], [4.14, -10.587, 14.512], [-3.348, -10.597, 15.0], [-6.961, -11.822, 16.138], [-5.309, -9.851, 16.101], [-11.48, -13.104, 16.166], [-9.357, -11.839, 16.202], [-6.111, -14.113, 16.254], [-4.579, -12.18, 16.028], [-1.831, -9.762, 16.26], [-7.984, -13.712, 14.987], [-5.38, -16.417, 15.931], [-3.725, -14.415, 16.337], [-1.926, -12.301, 16.123], [-7.767, -15.877, 16.121], [-4.959, -18.832, 16.263], [-2.966, -16.879, 16.159], [-1.444, -14.777, 15.275], [-7.38, -18.163, 16.126], [-7.704, -9.561, 15.293], [-0.696, -17.31, 15.981], [-6.628, -20.516, 16.032], [-8.226, -12.09, 18.209], [-6.52, -10.302, 18.099], [-4.796, -8.452, 18.145], [-10.789, -11.537, 18.123], [-7.639, -14.404, 18.092], [-5.78, -12.623, 18.127], [-3.968, -10.74, 18.031], [-10.129, -13.794, 18.241], [-6.872, -16.756, 18.126], [-5.122, -14.981, 18.186], [-3.298, -13.04, 18.168], [-9.342, -16.173, 18.181], [-6.335, -19.087, 18.149], [-4.424, -17.298, 18.122], [-2.63, -15.458, 18.142], [-0.923, -13.633, 18.058], [-3.746, -19.661, 18.092], [-1.979, -17.826, 18.102], [-0.216, -15.957, 18.041], [-9.653, -12.505, 20.099], [-7.859, -10.689, 20.099], [-6.066, -8.873, 20.099], [-4.272, -7.057, 20.099], [-8.976, -14.84, 20.099], [-7.182, -13.024, 20.099], [-5.388, -11.208, 20.099], [-3.595, -9.392, 20.099], [-8.298, -17.175, 20.099], [-6.505, -15.359, 20.099], [-4.711, -13.543, 20.099], [-2.918, -11.727, 20.099], [-7.621, -19.51, 20.099], [-5.828, -17.694, 20.099], [-4.034, -15.878, 20.099], [-2.24, -14.062, 20.099], [-5.15, -20.029, 20.099], [-3.357, -18.213, 20.099], [-1.563, -16.397, 20.099], [-6.81, -11.64, 22.1], [-5.016, -9.824, 22.1], [-11.074, -12.938, 22.1], [-9.281, -11.122, 22.1], [-6.133, -13.975, 22.1], [-4.339, -12.159, 22.1], [-2.545, -10.343, 22.1], [-8.603, -13.456, 22.1], [-5.456, -16.31, 22.1], [-3.662, -14.494, 22.1], [-1.868, -12.678, 22.1], [-7.926, -15.791, 22.1], [-4.778, -18.645, 22.1], [-2.985, -16.829, 22.1], [-1.191, -15.013, 22.1], [-7.249, -18.126, 22.1], [-7.487, -9.305, 22.1], [-0.514, -17.348, 22.1], [-6.572, -20.461, 22.1]]}, "notes_on_the_results": {"warnings": ["The first layer has been pulled out of shape. For 1 of its 19 Ni, the nearest atom of the film's other layers is 3.20 Å away, against 2.45 Å as it was laid. Parting the film just behind that layer wasn't calculated.", "The ceramic's top, from which the height is taken, is at its highest Si, and 0.43 Å above the bare face's. Of the atoms in its outer 1 Å, 2 of 9 Si have risen by 0.13 to 0.43 Å. The rest have kept their heights within 0.1 Å.", "By PET-MAD's energies of known phases, these two would react, by 0.50 eV an atom. This is their contact before any new phase has grown."]}, "run_times": ["search of a film's placings with PET-MAD (148 atoms): 189 s on 16 vCPUs (AMD EPYC).", "r²SCAN+rVV10 relaxation of a slab (148 atoms): 832 s on 60 vCPUs (Intel Xeon).", "r²SCAN+rVV10 relaxation of a slab, 5 runs (72 to 76 atoms): 104 to 5,381 s each on 16 vCPUs (AMD EPYC, Intel Xeon)."]}